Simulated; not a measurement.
{"material": "WSi₂N₄ on Mo₀.₅W₀.₅Te₂", "family": "stacked monolayers of unlike semiconductors", "design": {"first": "Mo0.5W0.5Te2", "second": "WSi2N4"}, "what": "The band offsets of one monolayer on another. The barrier for an electron is the second sheet's conduction edge less the first's, and for a hole the first's valence edge less the second's. Where a sheet's two faces are of different elements, the one named last faces the other sheet. A polar sheet's free structure may be given either way up. No sheet's stability was tested. Structures are Cartesian, in Å.", "method": "Each free sheet is relaxed in r²SCAN+rVV10 within its structure type, after a rough relaxation in PBEsol. Its band edges against the vacuum are HSE06's, with r²SCAN's shift by spin–orbit coupling. A slightly strained common cell, relaxed in r²SCAN+rVV10, adds the dipole that joining makes. It stands for a twisted or incommensurate stack, on which the spacing and binding depend. The sheets' mixing of states and screening of each other are left out, as are excitons, and an alloy is one ordered cell. All is in VASP, without spin polarisation.", "check_against_measurements": {"summary": "No barrier for electrons was scored against a measurement in this family. Five between dichalcogenides of Mo, W or Pt were missed by 0.07 eV on average (Baranowski 2017, Li 2021, Catanzaro 2023, Zhao 2024, Zhang 2025). The one that was found for another sheet, from MoS₂ into BN, is converted from two measurements for holes that disagree (Xing 2020, Huberich 2026), and the calculation is 1.3 eV under their mean. The barrier for holes failed its check, mostly through doubtful measurements that it missed by up to 2.8 eV, as from WSe₂ into SnS₂ (Zribi 2019). It was 0.4 to 0.5 eV too small into BN from three dichalcogenides (Ulstrup 2019, Sushko 2020, Magorrian 2022), and 0.4 too large from MoSe₂ into PbI₂ (Xiao 2020). From WS₂ into GaS it is 0.97 eV, against 0.58 for stoichiometric GaS and 0.92 for a sulphur-poor film (Lu 2021). The least change below is a guess from those misses. No binding energy was checked.", "properties": {"barrier for electrons": {"bar": "unchecked", "least_change_taken_as_resolved": "0.6 eV"}}, "failed": {"barrier for holes": "an error in a change of 1.12 eV, against a bar of 0.35 and 1.07 for predicting no change, mostly through three doubtful measurements among nine"}}, "warnings": ["The telluride alloy is in its prismatic form. Grown crystals with over about 8% of W are distorted semimetals instead (Rhodes et al., arXiv:1610.02480)."], "first": {"name": "Mo0.5W0.5Te2", "formula": "MoWTe4", "structure_type": "trigonal prisms, with the metals ordered in a 2×2 cell", "edges_against_the_facing_vacuum_eV": {"r2SCAN": {"valence": -4.936, "conduction": -3.776}, "HSE06": {"valence": -5.115, "conduction": -3.632}, "HSE06_with_spin_orbit_shift": {"valence": -4.917, "conduction": -3.631}}, "edges_in_this_cell's_zone": ["K", "K"], "gap_eV": 1.286, "least_direct_gap_eV": 1.286, "vacuum_rise_from_far_to_facing_side_eV": 0.0, "before_relaxing": {"symbols": ["Te", "Mo", "Te", "Te", "Mo", "Te", "Te", "W", "Te", "Te", "W", "Te"], "cell": [[7.1788, 0.0, 0.0], [-3.5894, 6.217023, 0.0], [0.0, 0.0, 17.58497]], "positions": [[0.0, 2.072341, 7.0], [0.0, 0.0, 8.792485], [0.0, 2.072341, 10.58497], [-1.7947, 5.180853, 7.0], [-1.7947, 3.108512, 8.792485], [-1.7947, 5.180853, 10.58497], [3.5894, 2.072341, 7.0], [3.5894, 0.0, 8.792485], [3.5894, 2.072341, 10.58497], [1.7947, 5.180853, 7.0], [1.7947, 3.108512, 8.792485], [1.7947, 5.180853, 10.58497]]}, "relaxed": {"symbols": ["Te", "Mo", "Te", "Te", "Mo", "Te", "Te", "W", "Te", "Te", "W", "Te"], "cell": [[7.086138, -5.8e-05, 0.0], [-3.543119, 6.136863, 0.0], [0.0, 0.0, 17.595592]], "positions": [[-0.000896, 2.045103, 7.0], [0.002971, 0.001715, 8.797796], [-0.000896, 2.045103, 10.595592], [-1.772456, 5.113535, 7.0], [-1.768588, 3.070147, 8.797796], [-1.772456, 5.113535, 10.595592], [3.544124, 2.046201, 7.002349], [-0.003405, 6.134897, 8.797796], [3.544124, 2.046201, 10.593243], [1.772564, 5.114632, 7.002349], [1.768154, 3.066465, 8.797796], [1.772564, 5.114632, 10.593243]]}}, "second": {"name": "WSi2N4", "formula": "WSi2N4", "structure_type": "seven planes, like MoSi₂N₄", "edges_against_the_facing_vacuum_eV": {"r2SCAN": {"valence": -5.199, "conduction": -2.913}, "HSE06": {"valence": -5.583, "conduction": -2.824}, "HSE06_with_spin_orbit_shift": {"valence": -5.598, "conduction": -2.868}}, "edges_in_this_cell's_zone": ["Γ", "K"], "gap_eV": 2.73, "least_direct_gap_eV": 2.76, "vacuum_rise_from_far_to_facing_side_eV": 0.0, "before_relaxing": {"symbols": ["N", "Si", "N", "W", "N", "Si", "N"], "cell": [[2.9484, 0.0, 0.0], [-1.4742, 2.553389, 0.0], [0.0, 0.0, 21.318539]], "positions": [[1.4742, 0.85113, 7.0], [0.0, 1.70226, 7.643982], [0.0, 1.70226, 9.463982], [0.0, 0.0, 10.659269], [0.0, 1.70226, 11.854557], [0.0, 1.70226, 13.674557], [1.4742, 0.85113, 14.318539]]}, "relaxed": {"symbols": ["N", "Si", "N", "W", "N", "Si", "N"], "cell": [[2.895136, 0.0, 0.0], [-1.447568, 2.507261, 0.0], [0.0, 0.0, 20.969224]], "positions": [[1.447568, 0.835754, 7.0], [0.0, 1.671507, 7.492922], [0.0, 1.671507, 9.227917], [0.0, -0.0, 10.484612], [0.0, 1.671507, 11.741307], [0.0, 1.671507, 13.476302], [1.447568, 0.835754, 13.969224]]}}, "alignment": "type I, with both carriers lowest in Mo₀.₅W₀.₅Te₂", "barriers_from_first_into_second_eV": {"electron": 0.6, "hole": 0.844}, "stack": {"principal_strains": [[0.0142, 0.0142], [-0.0136, -0.0136]], "spacing_A": 3.6, "rigid_binding_meV_per_A2": 18.56, "rise_of_second_sheet_by_the_dipole_eV": -0.162, "before_relaxing": {"symbols": ["Te", "Mo", "Te", "Te", "Mo", "Te", "Te", "W", "Te", "Te", "W", "Te", "Te", "Mo", "Te", "Te", "Mo", "Te", "Te", "W", "Te", "Te", "W", "Te", "Te", "Mo", "Te", "Te", "Mo", "Te", "Te", "W", "Te", "Te", "W", "Te", "N", "Si", "N", "W", "N", "Si", "N", "N", "Si", "N", "W", "N", "Si", "N", "N", "Si", "N", "W", "N", "Si", "N", "N", "Si", "N", "W", "N", "Si", "N", "N", "Si", "N", "W", "N", "Si", "N", "N", "Si", "N", "W", "N", "Si", "N", "N", "Si", "N", "W", "N", "Si", "N", "N", "Si", "N", "W", "N", "Si", "N", "N", "Si", "N", "W", "N", "Si", "N", "N", "Si", "N", "W", "N", "Si", "N", "N", "Si", "N", "W", "N", "Si", "N", "N", "Si", "N", "W", "N", "Si", "N", "N", "Si", "N", "W", "N", "Si", "N", "N", "Si", "N", "W", "N", "Si", "N", "N", "Si", "N", "W", "N", "Si", "N", "N", "Si", "N", "W", "N", "Si", "N", "N", "Si", "N", "W", "N", "Si", "N", "N", "Si", "N", "W", "N", "Si", "N", "N", "Si", "N", "W", "N", "Si", "N"], "cell": [[12.447838, 0.0, 0.0], [-6.223834, 10.780094, 0.0], [0.0, 0.0, 27.849816]], "positions": [[2.074181, 7.187621, 7.0], [0.001796, 7.183716, 8.797796], [2.074181, 7.187621, 10.595592], [5.186155, 8.984304, 7.0], [3.11377, 8.980398, 8.797796], [5.186155, 8.984304, 10.595592], [2.075295, 3.592278, 7.002349], [6.222011, 7.190132, 8.797796], [2.075295, 3.592278, 10.593243], [5.187269, 5.388961, 7.002349], [3.110037, 5.39345, 8.797796], [5.187269, 5.388961, 10.593243], [2.074124, 0.000892, 7.0], [-6.222095, 10.777081, 8.797796], [2.074124, 0.000892, 10.595592], [5.186098, 1.797575, 7.0], [3.113714, 1.793669, 8.797796], [5.186098, 1.797575, 10.595592], [-4.148595, 7.185642, 7.002349], [6.221955, 0.003403, 8.797796], [-4.148595, 7.185642, 10.593243], [-1.036622, 8.982325, 7.002349], [-3.113854, 8.986815, 8.797796], [-1.036622, 8.982325, 10.593243], [8.298072, 3.594256, 7.0], [6.225687, 3.590351, 8.797796], [8.298072, 3.594256, 10.595592], [-1.037792, 5.390939, 7.0], [-3.110177, 5.387033, 8.797796], [-1.037792, 5.390939, 10.595592], [2.075352, 10.779007, 7.002349], [-0.001936, 3.596767, 8.797796], [2.075352, 10.779007, 10.593243], [-1.036679, 1.795596, 7.002349], [9.333928, 1.800085, 8.797796], [-1.036679, 1.795596, 10.593243], [8.826957, 2.061244, 20.849816], [9.482094, 0.548249, 20.356894], [9.482094, 0.548249, 18.621899], [10.464829, 1.87212, 17.365204], [9.482094, 0.548249, 16.108509], [9.482094, 0.548249, 14.373514], [8.826957, 2.061244, 13.880592], [6.861544, 6.600231, 20.849816], [7.516682, 5.087236, 20.356894], [7.516682, 5.087236, 18.621899], [8.499416, 6.411107, 17.365204], [7.516682, 5.087236, 16.108509], [7.516682, 5.087236, 14.373514], [6.861544, 6.600231, 13.880592], [6.533947, 3.763364, 20.849816], [7.189085, 2.250369, 20.356894], [7.189085, 2.250369, 18.621899], [8.171819, 3.57424, 17.365204], [7.189085, 2.250369, 16.108509], [7.189085, 2.250369, 14.373514], [6.533947, 3.763364, 13.880592], [6.20635, 0.926498, 20.849816], [0.637654, 10.193596, 20.356894], [0.637654, 10.193596, 18.621899], [7.844222, 0.737373, 17.365204], [0.637654, 10.193596, 16.108509], [0.637654, 10.193596, 14.373514], [6.20635, 0.926498, 13.880592], [4.568535, 8.302351, 20.849816], [5.223673, 6.789356, 20.356894], [5.223673, 6.789356, 18.621899], [6.206407, 8.113227, 17.365204], [5.223673, 6.789356, 16.108509], [5.223673, 6.789356, 14.373514], [4.568535, 8.302351, 13.880592], [4.240938, 5.465484, 20.849816], [4.896076, 3.952489, 20.356894], [4.896076, 3.952489, 18.621899], [5.87881, 5.27636, 17.365204], [4.896076, 3.952489, 16.108509], [4.896076, 3.952489, 14.373514], [4.240938, 5.465484, 13.880592], [3.913341, 2.628618, 20.849816], [4.568479, 1.115623, 20.356894], [4.568479, 1.115623, 18.621899], [5.551213, 2.439493, 17.365204], [4.568479, 1.115623, 16.108509], [4.568479, 1.115623, 14.373514], [3.913341, 2.628618, 13.880592], [2.275525, 10.004471, 20.849816], [2.930663, 8.491476, 20.356894], [2.930663, 8.491476, 18.621899], [3.913398, 9.815347, 17.365204], [2.930663, 8.491476, 16.108509], [2.930663, 8.491476, 14.373514], [2.275525, 10.004471, 13.880592], [1.947928, 7.167605, 20.849816], [2.603066, 5.654609, 20.356894], [2.603066, 5.654609, 18.621899], [3.5858, 6.97848, 17.365204], [2.603066, 5.654609, 16.108509], [2.603066, 5.654609, 14.373514], [1.947928, 7.167605, 13.880592], [1.620331, 4.330738, 20.849816], [2.275469, 2.817743, 20.356894], [2.275469, 2.817743, 18.621899], [3.258203, 4.141614, 17.365204], [2.275469, 2.817743, 16.108509], [2.275469, 2.817743, 14.373514], [1.620331, 4.330738, 13.880592], [1.292734, 1.493871, 20.849816], [-4.275962, 10.76097, 20.356894], [-4.275962, 10.76097, 18.621899], [2.930606, 1.304747, 17.365204], [-4.275962, 10.76097, 16.108509], [-4.275962, 10.76097, 14.373514], [1.292734, 1.493871, 13.880592], [-0.345081, 8.869725, 20.849816], [0.310057, 7.35673, 20.356894], [0.310057, 7.35673, 18.621899], [1.292791, 8.6806, 17.365204], [0.310057, 7.35673, 16.108509], [0.310057, 7.35673, 14.373514], [-0.345081, 8.869725, 13.880592], [-0.672678, 6.032858, 20.849816], [-0.01754, 4.519863, 20.356894], [-0.01754, 4.519863, 18.621899], [0.965194, 5.843734, 17.365204], [-0.01754, 4.519863, 16.108509], [-0.01754, 4.519863, 14.373514], [-0.672678, 6.032858, 13.880592], [-1.000275, 3.195991, 20.849816], [-0.345137, 1.682996, 20.356894], [-0.345137, 1.682996, 18.621899], [0.637597, 3.006867, 17.365204], [-0.345137, 1.682996, 16.108509], [-0.345137, 1.682996, 14.373514], [-1.000275, 3.195991, 13.880592], [11.119966, 0.359124, 20.849816], [5.55127, 9.626223, 20.356894], [5.55127, 9.626223, 18.621899], [0.31, 0.17, 17.365204], [5.55127, 9.626223, 16.108509], [5.55127, 9.626223, 14.373514], [11.119966, 0.359124, 13.880592], [-2.63809, 10.571845, 20.849816], [-1.982953, 9.05885, 20.356894], [-1.982953, 9.05885, 18.621899], [-1.000218, 10.382721, 17.365204], [-1.982953, 9.05885, 16.108509], [-1.982953, 9.05885, 14.373514], [-2.63809, 10.571845, 13.880592], [-2.965687, 7.734978, 20.849816], [-2.31055, 6.221983, 20.356894], [-2.31055, 6.221983, 18.621899], [-1.327815, 7.545854, 17.365204], [-2.31055, 6.221983, 16.108509], [-2.31055, 6.221983, 14.373514], [-2.965687, 7.734978, 13.880592], [9.154554, 4.898111, 20.849816], [9.809691, 3.385116, 20.356894], [9.809691, 3.385116, 18.621899], [-1.655412, 4.708987, 17.365204], [9.809691, 3.385116, 16.108509], [9.809691, 3.385116, 14.373514], [9.154554, 4.898111, 13.880592], [7.189141, 9.437098, 20.849816], [7.844279, 7.924103, 20.356894], [7.844279, 7.924103, 18.621899], [-3.620825, 9.247974, 17.365204], [7.844279, 7.924103, 16.108509], [7.844279, 7.924103, 14.373514], [7.189141, 9.437098, 13.880592]]}, "relaxed": {"symbols": ["Te", "Mo", "Te", "Te", "Mo", "Te", "Te", "W", "Te", "Te", "W", "Te", "Te", "Mo", "Te", "Te", "Mo", "Te", "Te", "W", "Te", "Te", "W", "Te", "Te", "Mo", "Te", "Te", "Mo", "Te", "Te", "W", "Te", "Te", "W", "Te", "N", "Si", "N", "W", "N", "Si", "N", "N", "Si", "N", "W", "N", "Si", "N", "N", "Si", "N", "W", "N", "Si", "N", "N", "Si", "N", "W", "N", "Si", "N", "N", "Si", "N", "W", "N", "Si", "N", "N", "Si", "N", "W", "N", "Si", "N", "N", "Si", "N", "W", "N", "Si", "N", "N", "Si", "N", "W", "N", "Si", "N", "N", "Si", "N", "W", "N", "Si", "N", "N", "Si", "N", "W", "N", "Si", "N", "N", "Si", "N", "W", "N", "Si", "N", "N", "Si", "N", "W", "N", "Si", "N", "N", "Si", "N", "W", "N", "Si", "N", "N", "Si", "N", "W", "N", "Si", "N", "N", "Si", "N", "W", "N", "Si", "N", "N", "Si", "N", "W", "N", "Si", "N", "N", "Si", "N", "W", "N", "Si", "N", "N", "Si", "N", "W", "N", "Si", "N", "N", "Si", "N", "W", "N", "Si", "N"], "cell": [[12.447838, 0.0, 0.0], [-6.223834, 10.780094, 0.0], [0.0, 0.0, 28.164393]], "positions": [[2.074839, 7.186537, 7.000833], [0.001315, 7.182219, 8.78005], [2.075761, 7.187044, 10.556962], [5.186575, 8.983973, 7.000341], [3.114935, 8.980804, 8.779884], [5.189252, 8.986788, 10.559667], [2.075317, 3.593207, 7.003931], [6.221731, 7.191313, 8.77976], [2.077036, 3.58909, 10.556005], [5.186618, 5.389612, 7.003959], [3.110842, 5.393276, 8.78062], [5.190563, 5.389083, 10.556741], [2.074296, 0.000109, 7.0], [-6.221173, 10.776893, 8.77933], [2.073775, 0.000131, 10.561031], [5.186895, 1.796368, 7.000305], [3.114863, 1.791761, 8.779131], [5.186032, 1.797151, 10.561166], [8.298664, 7.185992, 7.003781], [6.220754, 0.005135, 8.780577], [8.29735, 7.186117, 10.557659], [-1.03704, 8.983126, 7.004101], [-3.115791, 8.987712, 8.779528], [-1.041426, 8.983695, 10.555596], [8.298556, 3.593769, 7.00016], [6.226945, 3.588948, 8.779306], [8.29804, 3.593602, 10.562032], [-1.037697, 5.390125, 7.00053], [9.337089, 5.38546, 8.779645], [-1.039638, 5.386674, 10.559243], [2.074516, 10.77991, 7.004064], [-0.002309, 3.596924, 8.779829], [8.298095, 0.003714, 10.556316], [-1.036984, 1.796347, 7.003712], [9.333351, 1.802214, 8.779546], [-1.036563, 1.796217, 10.557528], [8.826648, 2.061281, 21.164115], [9.482147, 0.548261, 20.657371], [9.482425, 0.548488, 18.926287], [10.464942, 1.872177, 17.659364], [9.482237, 0.548265, 16.39305], [9.48249, 0.547197, 14.663637], [8.828028, 2.060002, 14.154736], [6.861435, 6.600331, 21.16321], [7.517126, 5.087674, 20.657087], [7.516871, 5.087023, 18.92612], [8.499192, 6.411019, 17.659976], [7.517095, 5.086915, 16.3918], [7.516374, 5.087304, 14.661506], [6.859108, 6.600059, 14.155793], [6.534009, 3.763763, 21.164087], [7.18886, 2.250913, 20.656979], [7.188954, 2.250387, 18.926262], [8.17184, 3.574223, 17.659741], [7.189042, 2.250856, 16.39229], [7.189792, 2.250747, 14.6623], [6.532675, 3.763353, 14.153868], [6.206315, 0.926579, 21.163008], [0.637903, 10.193454, 20.657445], [0.63789, 10.193781, 18.926984], [7.844391, 0.737595, 17.660467], [0.638004, 10.193824, 16.395302], [0.638979, 10.193433, 14.667044], [6.208543, 0.92508, 14.157568], [4.568557, 8.302395, 21.164101], [5.223398, 6.789294, 20.657209], [5.223971, 6.789083, 18.926547], [6.206595, 8.11291, 17.660337], [5.223332, 6.788514, 16.394168], [5.221736, 6.787823, 14.665234], [4.566235, 8.300054, 14.161301], [4.240416, 5.465535, 21.164265], [4.895981, 3.952546, 20.657625], [4.896216, 3.952325, 18.926757], [5.879199, 5.27598, 17.66032], [4.896482, 3.952162, 16.393052], [4.894963, 3.952468, 14.663818], [4.237116, 5.465231, 14.16089], [3.913547, 2.628299, 21.164026], [4.568131, 1.115099, 20.657124], [4.568219, 1.115955, 18.926205], [5.5511, 2.439361, 17.660006], [4.568471, 1.115662, 16.392127], [4.569233, 1.115689, 14.661776], [3.912343, 2.628978, 14.156068], [2.275705, 10.004512, 21.163952], [2.930991, 8.491721, 20.657499], [2.931183, 8.491423, 18.926939], [3.913899, 9.815488, 17.660624], [2.930981, 8.490971, 16.396329], [2.930353, 8.490657, 14.66822], [2.276239, 10.001827, 14.162306], [1.947903, 7.167729, 21.164393], [2.602718, 5.654738, 20.657532], [2.603312, 5.654258, 18.927003], [3.585998, 6.978368, 17.661804], [2.602752, 5.654784, 16.39614], [2.601109, 5.655003, 14.668175], [1.947167, 7.167834, 14.167505], [1.620176, 4.330618, 21.163481], [2.275725, 2.817466, 20.656913], [2.275488, 2.817824, 18.926104], [3.25848, 4.141509, 17.660422], [2.275495, 2.817709, 16.392867], [2.274612, 2.818363, 14.663037], [1.618471, 4.332825, 14.162045], [1.292714, 1.493902, 21.16395], [-4.276216, 10.760926, 20.656809], [-4.275833, 10.761457, 18.925681], [2.930583, 1.304749, 17.659264], [-4.275734, 10.761509, 16.390303], [-4.275903, 10.76091, 14.658401], [1.291832, 1.494964, 14.154227], [-0.345208, 8.869802, 21.164265], [0.310428, 7.356994, 20.657532], [0.309588, 7.356779, 18.927127], [1.293133, 8.680822, 17.662321], [0.310465, 7.357106, 16.397299], [0.311072, 7.358139, 14.670324], [-0.342082, 8.869688, 14.163975], [-0.672407, 6.032941, 21.163963], [-0.01749, 4.519723, 20.657387], [-0.017913, 4.519572, 18.926831], [0.965121, 5.843555, 17.662167], [-0.017888, 4.520133, 16.394861], [-0.018108, 4.521593, 14.666453], [-0.670779, 6.03603, 14.163808], [-1.000528, 3.196066, 21.163402], [-0.344952, 1.683084, 20.656861], [-0.344934, 1.682721, 18.925832], [0.637634, 3.006748, 17.660207], [-0.34527, 1.683283, 16.391739], [-0.345822, 1.683692, 14.661368], [-0.999681, 3.198836, 14.156675], [11.119927, 0.359355, 21.163793], [5.551222, 9.626215, 20.657078], [5.551743, 9.62623, 18.926048], [0.310322, 0.170033, 17.659018], [5.551639, 9.625729, 16.392452], [5.550967, 9.624487, 14.662693], [11.120014, 0.357424, 14.156152], [-2.638216, 10.571627, 21.164221], [-1.983043, 9.058898, 20.657229], [-1.983157, 9.059112, 18.926399], [-1.000266, 10.383039, 17.660653], [-1.982941, 9.059316, 16.39341], [-1.981485, 9.058996, 14.664169], [-2.636152, 10.571466, 14.155245], [-2.965438, 7.734702, 21.163985], [-2.310234, 6.221544, 20.657074], [-2.310789, 6.221998, 18.926324], [-1.328135, 7.546077, 17.660859], [-2.310932, 6.221848, 16.393642], [-2.309608, 6.222347, 14.664818], [-2.963675, 7.735462, 14.157585], [9.154746, 4.898121, 21.164207], [9.809373, 3.385163, 20.656989], [9.80921, 3.384869, 18.926009], [-1.655759, 4.708623, 17.660389], [9.80884, 3.38521, 16.391859], [9.809724, 3.385554, 14.661281], [9.155363, 4.899686, 14.15473], [-5.258621, 9.437132, 21.163441], [7.844286, 7.92417, 20.65738], [7.844508, 7.924267, 18.926295], [-3.621014, 9.248384, 17.659409], [7.844211, 7.923668, 16.391989], [7.844505, 7.923238, 14.661788], [-5.259049, 9.43544, 14.154225]]}}, "run_times": ["r²SCAN+rVV10 relaxation of a free sheet in VASP, on 5×5 k-points (12 atoms): 1,898 s on 16 vCPUs (Intel Xeon).", "r²SCAN and HSE06 bands of a free sheet in VASP, on 6×6 k-points (12 atoms): 557 s on 60 vCPUs (Intel Xeon).", "r²SCAN bands of a free sheet with spin–orbit coupling in VASP, on 6×6 k-points (12 atoms): 683 s on 60 vCPUs (Intel Xeon).", "r²SCAN+rVV10 relaxation of a free sheet in VASP, on 11×11 k-points (7 atoms): 219 s on 16 vCPUs (AMD EPYC).", "r²SCAN and HSE06 bands of a free sheet in VASP, on 18×18 k-points (7 atoms): 476 s on 16 vCPUs (Intel Xeon).", "r²SCAN bands of a free sheet with spin–orbit coupling in VASP, on 36×36 k-points (7 atoms): 925 s on 16 vCPUs (AMD EPYC).", "r²SCAN+rVV10 search for the stack's spacing in VASP, on 2×2 k-points (169 atoms): 3,363 s on 60 vCPUs (Intel Xeon).", "r²SCAN+rVV10 relaxation of the stack in VASP, on 2×2 k-points, 2 runs (169 atoms): 2,643 to 2,904 s each on 60 vCPUs (AMD EPYC, Intel Xeon).", "r²SCAN+rVV10 energy and dipole of the stack in VASP, on 2×2 k-points (169 atoms): 2,287 s on 60 vCPUs (AMD EPYC).", "r²SCAN+rVV10 energy and dipole of the stack's lower sheet in VASP, on 2×2 k-points (36 atoms): 638 s on 60 vCPUs (AMD EPYC).", "r²SCAN+rVV10 energy and dipole of the stack's upper sheet in VASP, on 2×2 k-points (133 atoms): 1,432 s on 60 vCPUs (AMD EPYC)."]}